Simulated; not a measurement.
{"formula": "ZrTiIr", "space_group": "Pnma", "property": "orbital make-up of the electronic states", "method": {"name": "r²SCAN, with Löwdin's projections of the states", "program": "our DFT code", "known_error": "In our tests on 61 crystals, our DFT code and VASP agreed within 0.05 eV on a centre and 1 point on a share nine times in ten, but another choice of orbitals often changes a share by 10 to 60% of itself, and typically moves a centre by 0.1 eV, or by 0.3 for an early metal's d and 0.7 for a metal's p."}, "notes": ["Our DFT code projects the states on free atoms' orbitals, made orthogonal by Löwdin's method, and our own script averages over energy, so counts and shares are approximate.", "A shell's centre is the mean energy of the middle 80% of its filled states, over all its element's atoms, and its marks are the means around their 10% and 90% points. Its count includes its share of the bonds, so a formally empty shell has one too.", "Energies are from the Fermi level, and states are counted down to −12 eV, or −17 for Zr 4d and Ti 3d. A shell may have gaps between its marks, so its centre is a mean and needn't be a level. Weight in a distant band can pull a mark far out, and the centre too.", "Densities of states are of both spins, and are converged to about 5%, except beside narrow peaks and in dips. Those at the Fermi level are averaged over about 0.1 eV, so beside a steep edge they take in its tail.", "The rest of the states lies in shells that aren't named, such as most elements' outer s, or in no orbital, as between the atoms. Most metals' empty p shells aren't projected on, so their neighbours' counts and shares take in part of that weight.", "These states are calculated without spin–orbit coupling, which would split Ir 5d."], "values": {"filled_shells": {"Zr 4d": {"electrons_per_atom": 3.0, "centre_eV": -2.32, "lower_mark_eV": -4.5, "upper_mark_eV": -0.4}, "Ti 3d": {"electrons_per_atom": 2.8, "centre_eV": -2.08, "lower_mark_eV": -4.2, "upper_mark_eV": -0.3}, "Ir 5d": {"electrons_per_atom": 7.9, "centre_eV": -3.45, "lower_mark_eV": -4.3, "upper_mark_eV": -2.4}}, "states_at_the_fermi_level_per_eV_per_atom": 0.75, "mean_states_per_eV_per_atom_in_ranges_from_the_fermi_level": {"−1.5 to 0 eV": 0.8, "−0.3 to 0 eV": 0.81, "0 to 0.3 eV": 0.68, "0 to 1.5 eV": 1.13}, "shares_at_the_fermi_level_percent": {"Ti 3d": 39, "Zr 4d": 33, "Ir 5d": 9, "the rest": 19}, "states_at_the_fermi_level_per_eV_per_atom_of_its_element": {"Zr 4d": 0.75, "Ti 3d": 0.87, "Ir 5d": 0.19}}, "structure": {"cell": {"a": 6.536, "b": 4.317, "c": 7.812}, "sites": [["Zr", "4c", 0.0099, 0.25, 0.1814], ["Ti", "4c", 0.1473, 0.25, 0.5775], ["Ir", "4c", 0.2602, 0.25, 0.91]], "relaxed_in": "r²SCAN", "starting_structure": "a guess, made by putting other elements into another crystal's structure, and relaxing or resizing it with learned potentials"}, "ground_state": {"method": "r²SCAN", "program": "our DFT code", "energy_above_hull_meV_per_atom": 24, "magnetic_order": "none"}, "notes_on_the_results": {"notes": ["Within 1.5 eV of the Fermi level the density of states, per eV and atom and averaged over about 0.1 eV, is highest (1.59) at +1.00 eV. Within 1.5 eV of the Fermi level it is lowest (0.43) at the lower end of that range.", "The remaining notes are on the crystal's structure and ground state.", "The crystal lies 24 meV per atom above another structure of this formula, one from Alexandria in space group Imma."]}, "run_times": {"this_property": ["Our DFT code, r²SCAN single point with density of states (12 atoms, 240 k-points, 1,350-point k-mesh for the density of states): 42 s on 16 vCPUs (Intel Xeon)."]}}